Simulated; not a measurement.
{"formula": "PtSi", "space_group": "Pnma", "property": "relaxed structure and ground state", "method": {"name": "PBE+D3", "program": "dft", "in_general": "The crystal is relaxed with density functional theory in a plane-wave PAW code, using PBE+D3, with spin. That is PBE, a GGA functional, with the D3(BJ) correction for dispersion forces. DFT starts from a learned potential's guess (PET-MAD or PET-OMat) where that lies near the starting structure, and from the starting structure too where the guess goes far. A few collinear magnetic orders are tried wherever a moment survives, and the relaxation keeps the starting symmetry unless such an order lowers it. All this is at 0 K, for perfectly ordered crystals, without zero-point energy, spin–orbit coupling or a Hubbard U."}, "structure": {"cell": {"a": 5.582, "b": 3.591, "c": 5.932}, "sites": [["Pt", "4c", 0.0014, 0.25, 0.1925], ["Si", "4c", 0.323, 0.25, 0.917]], "relaxed_in": "PBE+D3", "starting_structure": "a measured one from the Crystallography Open Database", "before_relaxation": {"space_group": "Pnma", "cell": {"a": 5.577, "b": 3.587, "c": 5.916}, "sites": [["Pt", "4c", 0.0044, 0.25, 0.1922], ["Si", "4c", 0.323, 0.25, 0.917]]}}, "values": {"volume_Å3_per_atom": 14.86, "density_g_per_cm3": 12.47, "formation_energy_eV_per_atom": -0.712, "band_gap_eV": 0.0, "magnetic_order": "none"}, "measured": ["Measured at an unlisted temperature: a = 5.577 Å, b = 3.587 Å and c = 5.916 Å (Graeber et al., Acta Crystallographica B 29, 1991, 1973; COD 2106969). The relaxed volume is 0.5% larger. In the measured cell, the relaxed fractional coordinates put every atom within 0.02 Å of its measured place."], "notes_on_the_results": {"notes": ["Relaxed PtSi: space group Pnma, 8 atoms in the primitive cell, 14.86 Å³ per atom, 12.47 g/cm³", "Neighbours: Pt has 6 Si at 2.43 to 2.63 Å and 4 Pt (2 at 2.87 and 2 at 2.90 Å). Si has 6 Pt at 2.43 to 2.63 Å and 2 Si at 2.85 Å.", "Formation energy: −0.712 eV per atom, from fcc Pt (space group Fm-3m) and Si (space group Fd-3m).", "Magnetism: no moments. No lower state came from starting with parallel spins.", "Band gap (PBE+D3): none, so it is a metal. Its electrons could fill whole bands, but these overlap the next by at least 1.60 eV. The density of states at the Fermi level, averaged over about 0.1 eV, is 0.23 per eV per atom."]}, "run_times": {"this_calculation": ["PBE+D3 single point, 5 runs (8 atoms): from 5 s (72 k-points, spin-polarised) to 19 s (756 k-points) on 4 vCPUs (Intel Xeon), summing to 53 s.", "PBE+D3 relaxation (8 atoms, 320 k-points, 6 steps): 14 s on 4 vCPUs (Intel Xeon).", "PBE+D3 single point with band energies (8 atoms, 400 k-points, bands at 307 k-points): 19 s on 4 vCPUs (Intel Xeon).", "s-dftd3, D3 dispersion energies at several volumes (8 atoms): 1 s on 4 vCPUs (AMD EPYC).", "Together these used 5.8 vCPU-minutes."]}}